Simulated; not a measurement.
{"title": "Solution and diffusion of H in amorphous Ta₅₀N₃₂O₁₈", "host": "amorphous Ta₅₀N₃₂O₁₈", "guest": "H", "method": "Plane-wave PAW DFT in VASP 6.6.1, as means over periodic cells of 100 to 120 atoms that learned potentials quenched. The learned potential PET-MAD-S 1.6 mapped the guest's sites and hops. r²SCAN chose among them, and relaxed the lowest site and the highest saddle. PBEsol and RPBE are single points on those structures, scaled to their own volumes of the host, and may themselves prefer others. The searches, relaxations and vibrations used 400 eV, the k-point (¼, ¼, ¼), Gaussian smearing of 0.15 eV and, for most elements, cheaper PAW files. The final single points used 500 eV, a shifted 2×2×2 mesh and smearing of 0.1 eV, extrapolated to none, with the files H_GW, N_GW_new, O_GW_new, Ta_pv. Atoms were moved without spin. r²SCAN's final run was repeated from starting moments for the glass alone, and for another structure if that or a rough test of its own gained over 0.01 eV. The lower counts, and the other methods have no spin. r²SCAN favours moments, so a few μB in a cell needn't mean that the real glass is magnetic. The potential's own forces on the glass alone were subtracted from it, and we added weak springs against the glass's rearrangements, which it puts too low. Sites and tops were ranked by DFT's single points, less the potential's estimate of their further relaxation, and it also chose the steps of DFT's relaxations. The highest saddle was converged on DFT's forces, has a negative curvature along its mode, and was relaxed to both sides. The energies of the other sites and tops are r²SCAN's single points at structures that the potential relaxed, and so are too high, and can lie over the converged saddle. The chain's neighbours and jumps are all the potential's, and its sample of places is spread evenly over the potential's ranking.", "lab_check": "This sort of case hasn't been checked against measurements. For H in metallic glasses, the same calculation mostly gave barriers that were too high, by 30 to 80%, and too low a D.", "known_errors": "Six cells with H, O or F were repeated in r²SCAN in four ways: on a 3×3×3 mesh, at 600 eV with more exact PAW files, relaxed on the final settings, and in a second program (our DFT code). The activation energy of diffusion moved by at most 0.08 eV or 6%, and the solution energy by at most 0.03 eV or 14% for H, and 0.11 eV or 3% for O and F. The search can err by more. A harder map, from another seed, changed neither energy in three cells with H. In six with O or F it left the solution energy alone, and changed the activation energy by −7 to +3%, or once by −13% through a fall of the glass's own. In three with Cl it moved the solution energy by −0.9 to +0.2 eV (up to 70%), and the activation energy by −8 to +39%. Relaxing four more sites in DFT gave a lower total energy in 2 of 12 cells with O or F, by 8 and 24% of the activation energy, perhaps through falls of the glass's own. No other guest had these tests. They came before a further search, with the guest in each host atom's place, which a cell names if it had it. Between the cells of one glass, the activation energy of diffusion has a standard deviation of about 15%. The solution energy's is 0.06 eV for H in alloys and 0.2 eV in nitrides and carbides (of a typical 0.4 eV), 0.2 to 0.3 eV for N, O and F (about 10%), 0.3 to 0.4 eV for B, C and Cl (35 to 50%), and 0.2, 0.45 and 0.7 eV for He, S and Ar (about 20%). Br's is 0.7 eV, as large as its typical value. A smaller difference between two hosts may be chance.", "the_host": {"cells": "3 periodic cells with no surface, chosen from four or five for a low energy and no strong Bragg peak, though so small a cell can be partly ordered or demixed. Learned potentials quenched them from the melt (NEP89, under 1 GPa, at about 100 and 600 K/ps; PET-MAD-S 1.6 at about 300 K/ps), with springs to keep hot anions from pairing. The learned PET-MAD-S 1.6 annealed each briefly and kept whichever of 410 or more local disturbances, swaps of unlike atoms among them, lowered it, and r²SCAN relaxed it to about zero stress, in our DFT code, which also gave its density and modulus. Such a glass can still settle further, and a deposited film can be more porous, less pure or crystalline.", "atoms_in_a_cell": {"N": 36, "O": 20, "Ta": 56}, "density_g_cm3": 13.16, "rough_bulk_modulus_GPa": 230.0}, "definitions": "The guest is one added, neutral atom in a cell of fixed size. No atom is taken out, so a slow reaction with the film could end lower. Its solution energy is that of the lowest site found, over the glass and one atom's share of H₂ gas, in the same method. The activation energy of permeation is that of the highest saddle on the lowest chain of hops found that repeats without end, in whichever direction is easiest, from the same zero, and can be negative. That of diffusion is the difference of the two. Both are for a dilute guest that has found the lowest site, with no pores, surfaces or other guests, and none of the three includes vibrations. A chain restores the glass once in each period, so any easier way that leaves it changed, as by trading places with its atoms, is missed. Sites at which the potential shows that the glass has had a fall of its own aren't used. Where DFT still finds that the glass's moves at the site or the saddle lower it without the guest, that energy counts from the lower glass. The guest's own damage can hide such a fall, and none is taken out of the total energies of the chain and the other places. Vibrations are the guest's own, harmonic, with the host held, and at the saddle the two highest count. All three can be real there, since the unstable mode also moves the host. A zero-point term is to be added to its energy. D can be off by several orders of magnitude, and by most when cold. It's the chain's mean squared jump times the quantum harmonic rate from the lowest site over the highest saddle, with no tunnelling, no other sites filled and no other saddles. Its mean over the cells is geometric. A partial volume comes from the rise in pressure and the host's rough bulk modulus, and so does the estimated change at a relaxed volume, which isn't included in any value. Neighbours are at most 15% farther than the nearest atom, or 28% once each distance is divided by the sum of the two covalent radii. atoms_near gives the x, y and z from the guest, in Å, of the atoms within 3.4 Å. Charges are Bader's.", "means_over_the_cells": {"solution_energy_eV": {"r²SCAN": -0.64, "PBEsol": -0.65, "RPBE": -0.36}, "activation_energy_of_permeation_eV": {"r²SCAN": 0.61, "PBEsol": 0.45, "RPBE": 0.75}, "activation_energy_of_diffusion_eV": {"r²SCAN": 1.25, "PBEsol": 1.1, "RPBE": 1.1}, "zero-point_terms_eV": {"r²SCAN": {"solution_energy": 0.08, "activation_energy_of_permeation": 0.08, "activation_energy_of_diffusion": -0.01}}, "log10_of_D_in_m²_per_s": {"25 °C": {"r²SCAN": -27.8, "PBEsol": -25.3, "RPBE": -25.3, "spread": 2.5}, "100 °C": {"r²SCAN": -23.5, "PBEsol": -21.5, "RPBE": -21.5, "spread": 2.0}, "400 °C": {"r²SCAN": -15.8, "PBEsol": -14.7, "RPBE": -14.7, "spread": 1.1}}, "log10_of_the_ideal_gas's_pressure_in_bar_that_half_fills_the_lowest_site": {"25 °C": {"r²SCAN": -13.6, "PBEsol": -13.9, "RPBE": -4.0, "spread": 9.9}, "100 °C": {"r²SCAN": -9.5, "PBEsol": -9.7, "RPBE": -1.8, "spread": 7.9}, "400 °C": {"r²SCAN": -2.1, "PBEsol": -2.2, "RPBE": 2.2, "spread": 4.4}}}, "methods_agree_on_the_sign_of": {"solution_energy": true, "activation_energy_of_permeation": true}, "methods'_spread_as_a_%_of_the_activation_energy_of_diffusion": 12, "by_cell": {"cell 1": {"search": "On the potential, 444 starts, 100 shakes of the lower sites and 184 rough paths gave sites at 129 places over 1 Å apart, and 43 saddles. No saddles were found to join 4 of the paths that were refined, which count by their highest points.", "solution_energy_eV": {"r²SCAN": -0.52, "PBEsol": -0.54, "RPBE": -0.21}, "activation_energy_of_permeation_eV": {"r²SCAN": 0.73, "PBEsol": 0.55, "RPBE": 0.85}, "activation_energy_of_diffusion_eV": {"r²SCAN": 1.25, "PBEsol": 1.09, "RPBE": 1.05}, "r²SCAN": {"lowest_site": {"neighbours_Å": "Ta 1.94, Ta 1.97", "charge_e": -0.47, "cell's_moment_μB": {"with_the_guest": 0.0, "glass_alone": 0.0}, "wavenumbers_per_cm": "963, 1175, 1442", "partial_volume_Å³": -1.3, "estimated_change_at_a_relaxed_volume_eV": 0.0, "host's_largest_move_Å": "Ta 0.12", "without_the_guest": "the glass relaxes back", "atoms_near": "Ta 1.04 -1.63 -0.08; Ta 1.23 1.48 0.42; O 2.04 -0.22 0.99; N 1.38 -0.54 -1.90; O 0.32 1.95 -1.43; O -0.21 -1.92 1.59; O -1.06 2.17 0.68; O 0.21 0.72 2.58; Ta -0.27 0.37 -2.67; N -2.07 0.35 -1.77; O -2.18 -0.23 1.95; Ta -2.00 -1.78 -1.66; Ta -1.76 2.39 -1.25; O 2.85 1.69 -0.41"}, "highest_saddle": {"neighbours_Å": "Ta 1.83, Ta 1.84, Ta 1.89, O 2.10", "charge_e": -0.6, "cell's_moment_μB": {"with_the_guest": 0.0, "glass_alone": 0.0}, "wavenumbers_per_cm": "586i, 1603, 1978", "partial_volume_Å³": 2.5, "estimated_change_at_a_relaxed_volume_eV": -0.01, "host's_largest_move_Å": "Ta 0.13", "without_the_guest": "the glass relaxes back", "atoms_near": "Ta 0.61 -0.74 1.56; Ta -1.71 0.67 -0.13; Ta 1.48 0.13 -1.16; O -0.28 1.40 -1.54; N 1.16 -1.82 -0.29; Ta -0.92 -1.94 -1.18; Ta 1.01 2.26 0.48; N -0.93 2.34 0.93; N -2.34 -0.35 -1.84; N 0.47 -1.05 -2.77; Ta -1.26 1.20 2.67; Ta -2.49 -1.49 1.69"}, "total_energies_over_the_lowest_site's_on_the_searches'_settings_eV": {"an_even_sample_of_the_places": [["4 Ta", 0.45], ["4 Ta", 0.55], ["4 Ta", 0.8], ["4 Ta", 0.9], ["1 N, 4 Ta", 1.22], ["1 N, 3 Ta", 1.4], ["1 N, 4 Ta", 1.53], ["1 N, 3 Ta", 2.1], ["1 N, 3 Ta", 2.44], ["1 N, 4 Ta", 3.44]], "one_period_of_the_chain": [{"from": "4 Ta", "site_eV": 1.03, "jump_Å": 1.2, "through": "3 Ta", "converged_saddle_eV": 1.2}, {"from": "1 N, 4 Ta", "site_eV": 1.13, "jump_Å": 1.2, "through": "3 Ta", "top_eV": 1.21}, {"from": "4 Ta", "site_eV": 0.64, "jump_Å": 1.3, "through": "3 Ta", "top_eV": 1.09}, {"from": "4 Ta", "site_eV": 1.02, "jump_Å": 1.3, "through": "3 Ta", "top_eV": 1.1}, {"from": "4 Ta", "site_eV": 0.5, "jump_Å": 1.9, "through": "1 N, 4 Ta", "top_eV": 0.59}, {"from": "2 Ta", "site_eV": 0.25, "jump_Å": 2.7, "through": "3 Ta", "rough_path's_top_eV": 1.16}, {"from": "4 Ta", "site_eV": 0.72, "jump_Å": 2.1, "through": "3 Ta", "rough_path's_top_eV": 0.84}, {"from": "4 Ta", "site_eV": 0.74, "jump_Å": 1.6, "saddle": "none on the potential"}, {"from": "3 Ta", "site_eV": 0.15, "jump_Å": 0.5, "saddle": "none on the potential"}, {"from": "2 Ta", "site_eV": 0.17, "jump_Å": 1.1, "through": "4 Ta", "top_eV": 0.39}, {"from": "4 Ta", "site_eV": 0.45, "jump_Å": 2.3, "through": "1 N, 4 Ta", "top_eV": 1.1}, {"from": "4 Ta", "site_eV": 0.94, "jump_Å": 2.3, "through": "3 Ta", "top_eV": 1.0}, {"from": "3 Ta", "site_eV": 0.81, "jump_Å": 1.4, "through": "3 Ta", "top_eV": 0.85}, {"from": "4 Ta", "site_eV": 0.48, "jump_Å": 1.9, "through": "4 Ta", "top_eV": 0.92}, {"from": "4 Ta", "site_eV": 0.91, "jump_Å": 0.9, "through": "4 Ta", "top_eV": 0.88}, {"from": "4 Ta", "site_eV": 0.72, "jump_Å": 1.5, "through": "3 Ta", "top_eV": 1.16}]}}}, "cell 2": {"search": "On the potential, 439 starts, 100 shakes of the lower sites and 121 rough paths gave sites at 115 places over 1 Å apart, and 24 saddles.", "solution_energy_eV": {"r²SCAN": -0.68, "PBEsol": -0.74, "RPBE": -0.43}, "activation_energy_of_permeation_eV": {"r²SCAN": 0.58, "PBEsol": 0.41, "RPBE": 0.7}, "activation_energy_of_diffusion_eV": {"r²SCAN": 1.26, "PBEsol": 1.14, "RPBE": 1.13}, "r²SCAN": {"lowest_site": {"neighbours_Å": "Ta 1.93, Ta 2.01, Ta 2.07", "charge_e": -0.53, "cell's_moment_μB": {"with_the_guest": 0.0, "glass_alone": 0.0}, "wavenumbers_per_cm": "1015, 1142, 1365", "partial_volume_Å³": 0.9, "estimated_change_at_a_relaxed_volume_eV": 0.0, "host's_largest_move_Å": "Ta 0.15", "without_the_guest": "the glass relaxes back", "atoms_near": "Ta 0.73 -1.75 -0.31; Ta 0.36 1.07 -1.66; Ta -2.06 -0.09 0.05; N -1.34 -1.76 -0.71; N -1.33 0.39 1.93; O 1.47 1.99 -0.06; N -1.75 0.71 -1.68; Ta 0.34 -0.60 2.70; N -0.10 -2.39 1.59; O -0.83 3.00 0.90; Ta -1.33 -1.13 -2.76; Ta 3.13 0.78 -0.72; Ta 2.25 1.65 1.87"}, "highest_saddle": {"neighbours_Å": "Ta 1.86, Ta 1.93, Ta 1.96", "charge_e": -0.58, "cell's_moment_μB": {"with_the_guest": 0.0, "glass_alone": 0.0}, "wavenumbers_per_cm": "449i, 1276, 1791", "partial_volume_Å³": 2.4, "estimated_change_at_a_relaxed_volume_eV": -0.01, "host's_largest_move_Å": "Ta 0.09", "without_the_guest": "the glass relaxes back", "atoms_near": "Ta -1.18 1.43 0.16; Ta 1.36 0.82 -1.10; Ta 0.65 -1.81 0.37; N 0.76 -1.22 -1.62; N -0.99 0.33 2.01; N 2.37 -0.22 0.44; Ta 1.30 0.80 1.95; Ta -1.41 -1.21 -1.71; Ta -2.24 -1.35 1.04; N -2.75 0.21 -0.56; N -0.85 -2.81 1.47"}, "total_energies_over_the_lowest_site's_on_the_searches'_settings_eV": {"an_even_sample_of_the_places": [["3 Ta", 0.5], ["4 Ta", 0.97], ["1 N, 3 Ta", 1.21], ["3 Ta", 0.83], ["1 O, 4 Ta", 1.02], ["1 O, 1 Ta", 1.35], ["1 N, 2 Ta", 1.82], ["1 N, 3 Ta", 2.25], ["1 O, 4 Ta", 2.52], ["3 N, 1 O, 4 Ta", 3.6]], "one_period_of_the_chain": [{"from": "4 Ta", "site_eV": 1.18, "jump_Å": 1.1, "through": "3 Ta", "converged_saddle_eV": 1.23}, {"from": "1 N, 4 Ta", "site_eV": 1.18, "jump_Å": 1.5, "through": "1 N, 3 Ta", "top_eV": 1.24}, {"from": "4 Ta", "site_eV": 0.83, "jump_Å": 1.6, "through": "4 Ta", "top_eV": 1.11}, {"from": "4 Ta", "site_eV": 0.75, "jump_Å": 1.3, "through": "3 Ta", "top_eV": 1.08}, {"from": "1 N, 4 Ta", "site_eV": 0.97, "jump_Å": 1.1, "saddle": "none on the potential"}, {"from": "1 N, 4 Ta", "site_eV": 0.83, "jump_Å": 2.7, "through": "1 N, 4 Ta", "top_eV": 1.03}, {"from": "3 Ta", "site_eV": 0.74, "jump_Å": 1.8, "through": "4 Ta", "top_eV": 0.79}, {"from": "3 Ta", "site_eV": 0.56, "jump_Å": 2.1, "through": "3 Ta", "top_eV": 1.09}, {"from": "6 Ta", "site_eV": 0.88, "jump_Å": 1.8, "through": "3 Ta", "top_eV": 0.88}, {"from": "1 O, 4 Ta", "site_eV": 0.69, "jump_Å": 2.5, "through": "1 O, 4 Ta", "top_eV": 1.0}, {"from": "4 Ta", "site_eV": 0.54, "jump_Å": 2.3, "through": "3 Ta", "top_eV": 1.28}, {"from": "4 Ta", "site_eV": 0.94, "jump_Å": 1.1, "through": "4 Ta", "top_eV": 0.91}, {"from": "3 Ta", "site_eV": 0.64, "jump_Å": 0.9, "through": "3 Ta", "top_eV": 0.61}, {"from": "3 Ta", "site_eV": 0.44, "jump_Å": 2.3, "through": "3 Ta", "top_eV": 1.21}]}}}, "cell 3": {"search": "On the potential, 450 starts, 100 shakes of the lower sites and 220 rough paths gave sites at 126 places over 1 Å apart, and 17 saddles. No saddles were found to join 3 of the paths that were refined, which count by their highest points.", "solution_energy_eV": {"r²SCAN": -0.72, "PBEsol": -0.68, "RPBE": -0.43}, "activation_energy_of_permeation_eV": {"r²SCAN": 0.52, "PBEsol": 0.39, "RPBE": 0.69}, "activation_energy_of_diffusion_eV": {"r²SCAN": 1.24, "PBEsol": 1.07, "RPBE": 1.12}, "r²SCAN": {"lowest_site": {"neighbours_Å": "Ta 2.00, Ta 2.03, Ta 2.03", "charge_e": -0.49, "cell's_moment_μB": {"with_the_guest": 0.0, "glass_alone": 0.0}, "wavenumbers_per_cm": "830, 1216, 1390", "partial_volume_Å³": 1.3, "estimated_change_at_a_relaxed_volume_eV": 0.0, "host's_largest_move_Å": "N 0.06", "without_the_guest": "the glass relaxes back", "atoms_near": "Ta 0.55 0.85 1.73; Ta -0.68 -1.51 -1.16; Ta -1.56 1.01 -0.80; N -0.98 1.92 0.95; O 1.33 -1.78 -1.05; N -2.29 -0.88 0.08; O 1.54 -0.99 1.69; N -0.35 0.22 -2.48; O -1.16 -0.42 2.43; N 1.73 2.02 0.70; N -0.45 -2.80 0.64; Ta 0.30 3.16 -0.24; Ta 1.66 -2.81 0.76"}, "highest_saddle": {"neighbours_Å": "Ta 1.75, Ta 1.77, N 1.89", "charge_e": -0.47, "cell's_moment_μB": {"with_the_guest": 0.0, "glass_alone": 0.0}, "wavenumbers_per_cm": "468i, 1348, 2221", "partial_volume_Å³": 1.2, "estimated_change_at_a_relaxed_volume_eV": 0.0, "host's_largest_move_Å": "Ta 0.32", "without_the_guest": "the glass relaxes back", "atoms_near": "Ta -0.08 -0.27 -1.73; Ta -0.66 -1.11 1.21; N 0.53 0.53 1.74; N -0.93 1.63 -1.24; Ta -1.25 1.83 0.81; N -1.70 -1.60 -0.64; Ta 1.92 -1.88 0.27; Ta 1.89 1.73 0.94; N 0.42 3.12 0.55; N 1.14 -2.07 2.19; Ta 2.73 0.69 -1.59; Ta 0.66 2.77 -1.68"}, "total_energies_over_the_lowest_site's_on_the_searches'_settings_eV": {"an_even_sample_of_the_places": [["3 Ta", 0.64], ["4 Ta", 0.77], ["1 O, 4 Ta", 1.08], ["4 Ta", 1.09], ["1 N, 2 Ta", 1.28], ["1 N, 1 Ta", 1.37], ["2 Ta", 1.43], ["2 Ta", 1.68], ["1 N, 4 Ta", 1.95], ["1 N, 3 Ta", 2.8]], "one_period_of_the_chain": [{"from": "3 Ta", "site_eV": 1.17, "jump_Å": 1.9, "through": "1 N, 2 Ta", "converged_saddle_eV": 1.26}, {"from": "1 N, 3 Ta", "site_eV": 1.02, "jump_Å": 1.0, "through": "1 N, 3 Ta", "top_eV": 1.07}, {"from": "4 Ta", "site_eV": 0.77, "jump_Å": 1.1, "through": "3 Ta", "top_eV": 1.09}, {"from": "4 Ta", "site_eV": 1.09, "jump_Å": 1.3, "through": "1 O, 5 Ta", "top_eV": 1.29}, {"from": "1 O, 4 Ta", "site_eV": 1.08, "jump_Å": 1.4, "saddle": "none on the potential"}, {"from": "4 Ta", "site_eV": 0.63, "jump_Å": 1.5, "through": "2 Ta", "top_eV": 1.06}, {"from": "3 Ta", "site_eV": 0.82, "jump_Å": 0.6, "through": "3 Ta", "top_eV": 0.8}, {"from": "4 Ta", "site_eV": 0.74, "jump_Å": 2.2, "through": "3 Ta", "rough_path's_top_eV": 1.15}, {"from": "4 Ta", "site_eV": 0.95, "jump_Å": 0.0, "through": "4 Ta", "top_eV": 0.91}, {"from": "4 Ta", "site_eV": 0.64, "jump_Å": 2.1, "through": "3 Ta", "top_eV": 0.96}, {"from": "4 Ta", "site_eV": 0.8, "jump_Å": 2.5, "through": "3 Ta", "rough_path's_top_eV": 1.1}, {"from": "4 Ta", "site_eV": 0.77, "jump_Å": 1.5, "saddle": "none on the potential"}]}}}}, "run_times": ["r²SCAN relaxation of the glass alone, in VASP, 3 runs (112 atoms): 549 to 614 s each on 16 vCPUs (AMD EPYC).", "a map of the guest's sites and hops on the learned potential PET-MAD-S 1.6, 3 runs (113 atoms): 2,870 to 4,070 s each on 32 vCPUs (AMD EPYC).", "r²SCAN single points, relaxations and vibrations at the guest's sites, in VASP, 3 runs (113 atoms): 1,573 to 1,775 s each on 32 vCPUs (AMD EPYC).", "final r²SCAN single point without spin, in VASP, 9 runs (112 to 113 atoms): 746 to 1,298 s each on 32 vCPUs (AMD EPYC, Intel Xeon).", "final r²SCAN single point with spin, in VASP, 3 runs (112 atoms): 1,394 to 2,124 s each on 32 vCPUs (AMD EPYC, Intel Xeon).", "r²SCAN single points with and without spin, in VASP, 6 runs (113 atoms): 362 to 986 s each on 16 vCPUs (AMD EPYC, Intel Xeon).", "final PBEsol single point without spin, in VASP, 9 runs (112 to 113 atoms): 253 to 510 s each on 32 vCPUs (AMD EPYC, Intel Xeon).", "final RPBE single point without spin, in VASP, 9 runs (112 to 113 atoms): 318 to 524 s each on 32 vCPUs (AMD EPYC, Intel Xeon).", "r²SCAN relaxation of the glass with its guest taken out, in VASP, 6 runs (112 atoms): 335 to 666 s each on 16 vCPUs (AMD EPYC, Intel Xeon).", "r²SCAN single points, saddles and vibrations along the guest's chains of hops, in VASP, 3 runs (113 atoms): 2,093 to 2,844 s each on 32 vCPUs (AMD EPYC, Intel Xeon).", "r²SCAN single points of the guest's gas or crystal, in VASP (2 atoms): 302 s on 16 vCPUs (AMD EPYC).", "PBEsol single points of the guest's gas or crystal, in VASP (2 atoms): 202 s on 16 vCPUs (AMD EPYC).", "RPBE single points of the guest's gas or crystal, in VASP (2 atoms): 217 s on 16 vCPUs (AMD EPYC)."]}